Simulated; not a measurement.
{"formula": "GdGePO", "space_group": "R-3m", "property": "refractive index and optical absorption", "method": {"name": "r²SCAN+rVV10 by independent particles, moved to HSE06's gap, without excitons, local fields, phonons or spin–orbit coupling", "program": "dft", "known_error": "We have no test on magnets, and in our tests on 54 other crystals with direct gaps over 1.2 eV, it missed the refractive index measured below the gap by 3% on average."}, "notes": ["The remaining notes are on the crystal's structure and ground state.", "r²SCAN+rVV10 can choose the wrong magnetic order, or give one to a crystal that really has none."], "caution": "Some of these results are doubtful; see the notes after them.", "values": {"refractive_index_at_long_wavelengths": 3.3, "electronic_permittivity": 10.9, "refractive_index_at_589_nm": 3.69, "refractive_index_at_589_nm_by_polarisation": {"across c": 3.88, "along c": 3.31}, "birefringence_at_long_wavelengths": 0.06, "birefringence_at_589_nm": 0.593, "abbe_number": null, "onset_of_direct_absorption_at_1_per_μm_eV": 1.46, "onset_above_band_gap_eV": 0.76, "onset_of_direct_absorption_at_10_per_μm_eV": 1.97, "direct_absorption_at_589_nm_per_μm": 12, "efficiency_of_an_ideal_solar_cell_0.5_μm_thick_by_direct_absorption_percent": 12.3}, "structure": {"cell": {"a": 3.759, "c": 37.317}, "sites": [["Gd", "6c", 0, 0, 0.127], ["Ge", "6c", 0, 0, 0.295], ["P", "6c", 0, 0, 0.4045], ["O", "6c", 0, 0, 0.1897]], "relaxed_in": "r²SCAN+rVV10", "starting_structure": "a calculated one from the Open Quantum Materials Database"}, "ground_state": {"method": "r²SCAN+rVV10", "program": "dft", "energy_above_hull_meV_per_atom": 68, "magnetic_order": "antiferromagnetic"}, "notes_on_the_results": {"notes": ["Every transition is moved up by 0.20 eV, which makes the least direct gap 0.71 eV, as in HSE06. That is also its band gap, to within 0.02 eV.", "The transition across r²SCAN+rVV10's least direct gap is forbidden or nearly so: its Kane energy 2|p|²/m is under 0.01 eV. The first transition at that point whose mean Kane energy is 1 eV or more lies 2.00 eV higher.", "Direct absorption that is under 1 per μm, but can still matter in a thick piece, begins at the least direct gap of 0.71 eV.", "The polarisations' onsets lie close together: their spread, from where one reaches 1 per μm to where all do, is 0.06 eV.", "Up to 8 eV, the mean ε₂, smoothed by 0.1 eV, has a peak of 18 at 4.4 eV.", "Light of 589 nm lies above the direct gap, so the index there is the real part of a complex one, which we haven't tested and which can change fast with the wavelength. The mean index rises by 0.2783 from 656 to 486 nm, for an Abbe number of 9.7, which doesn't count, since the crystal absorbs at or near those wavelengths.", "Sunlight (AM1.5G) offers 60.7 mA/cm² above the band gap of 0.70 eV, of which a film 500 nm thick on a mirror, with no reflection at its front, absorbs 32.8. With only the radiative loss of a perfect absorber with that gap, a film's efficiency would be 12.3%.", "In a magnet one shift for all transitions is crude, and those within an ion's own shell, which colour many such crystals, are missing. Its magnetic order, with its orbitals, has less symmetry than the given structure, and so adds to any difference between polarisations. Domains, or warmth, would average that part out. Local fields would lower the index and the absorption most for light polarised perpendicular to its layers. In our tests on four layered semiconductors, that index less the one within the layers was 0.2 to 0.6 too high, so a large birefringence may be half the real one, and a small one many times too small or of the wrong sign. r²SCAN+rVV10 misplaces the f levels of Gd, so the transitions from or to them are unreliable.", "The order of its spins splits polarisations that the given structure makes alike, so the spread of the onsets is unsure, and the birefringence may owe something to that order.", "The onsets share the error of HSE06's gap. In our tests on 27 semiconductors to which it gave under 1 eV, HSE06 missed the measured gap by 0.2 eV on average.", "The remaining notes are on the crystal's structure and ground state.", "In r²SCAN+rVV10, a gap as narrow as this crystal's is often half the real one, or less."]}, "run_times": {"this_property": ["HSE06 single point with band energies, 2 runs (16 atoms, 30 k-points, bands at 10 k-points, spin-polarised): 57 to 63 s each on 16 vCPUs (Intel Xeon).", "PBEsol+U single point, 2 runs (16 atoms, 8 k-points, spin-polarised): 7 s each on 4 vCPUs (Intel Xeon).", "PBEsol+U search for the lowest filling of the orbitals (16 atoms, 8 k-points, spin-polarised, light settings): 31 s on 4 vCPUs (Intel Xeon).", "r²SCAN+rVV10 single point with independent-particle optics (16 atoms, 150 k-points, 75-point k-mesh for the optics, 194 bands, k·p interpolation between the k-points, spin-polarised): 55 s on 16 vCPUs (AMD EPYC).", "r²SCAN+rVV10 single point with independent-particle optics (16 atoms, 150 k-points, 1 k-point for the optics, 71 empty bands, spin-polarised): 47 s on 16 vCPUs (Intel Xeon).", "Together these used 62 vCPU-minutes."]}}